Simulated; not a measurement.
{"formula": "CdBeS2", "space_group": "Pna2_1", "property": "point defect", "of": {"defect": "N on S's site", "site": ["S", "4a", 0.0502, 0.596, 0.6592]}, "method": {"name": "r²SCAN supercell at one k-point, searched from several starting structures in PBEsol, corrected for its size, and set against HSE06's band edges", "program": "VASP 6.6.1, with our DFT code for the band edges and the permittivity, and pydefect 0.10.1 for the correction", "known_error": "Twenty-four acceptors' levels were 0.26 eV from measured ones on average, and mostly too deep, and localised holes were up to 0.8 eV too deep; formation energies were 0.5 eV off for Schottky and Frenkel pairs, nearly all in halides, and a like calculation of neutral oxygen vacancies was 0.8 eV off."}, "notes": ["Charges from +1 to −1 were calculated, in a supercell of 64 atoms whose images lie 11.8 Å apart. There, at one mean-value k-point, away from Γ, VASP relaxed eleven defect structures with PBEsol, and then, with r²SCAN, the best at each charge that the defect held. A relaxation stops, often at its first step in the second functional, once it is predicted to gain under 4 meV more in the first or 8 meV in the second, and that gain is counted. One that runs out of steps may have up to 50 meV left. The size correction (after Kumagai and Oba) uses a static permittivity of 8.5 to 9.1 by axis. Of two sites it is on the one that is lowest at a charge of −1, by 0.05 eV in PBEsol. Its other charges were started only there, and on another site its levels may differ.", "N₂ is taken as no richer than at 1000 K and 1 bar, and all else is at 0 K.", "The remaining notes are on the crystal's structure and ground state.", "The gap in r²SCAN is typically 20 to 30% too narrow, by our tests."], "caution": "Some of these results are doubtful; see the notes after them.", "structure": {"cell": {"a": 6.443, "b": 7.657, "c": 6.196}, "sites": [["Cd", "4a", 0.0892, 0.1223, 0], ["Be", "4a", 0.0707, 0.6257, 0.0008], ["S", "4a", 0.0502, 0.596, 0.6592], ["S", "4a", 0.1111, 0.1543, 0.5927]], "relaxed_in": "r²SCAN", "starting_structure": "a calculated one from the Alexandria database"}, "values": {"host_band_gap_eV": 3.6, "stable_charges": [1, 0, -1], "transition_levels": [{"charges": "+1/0", "above_valence_band_eV": 0.55, "below_conduction_band_eV": 3.05}, {"charges": "0/-1", "above_valence_band_eV": 0.7, "below_conduction_band_eV": 2.9, "kind": "hole localised at the defect"}], "formation_energy_with_fermi_level_at_valence_band_top_eV": {"+1": 2.46, "0": 3.01, "-1": 3.71}, "formation_energy_with_fermi_level_in_mid_gap_eV": 1.91, "growth_for_these_energies": {"favours_the_defect": "most", "chemical_potentials_from_elements_at_0_K_eV": {"N": -1.03, "S": -1.1}, "in_equilibrium_with": ["the phases into which the crystal would decompose, in its place", "N₂ gas at 1000 K and 1 bar", "solid BeS from the Materials Project", "solid Be₃N₂ from the Materials Project"]}, "unpaired_electrons": {"+1": 0, "0": 1, "-1": 0}}, "ground_state": {"method": "r²SCAN", "program": "our DFT code", "energy_above_hull_meV_per_atom": 31, "magnetic_order": "none"}, "notes_on_the_results": {"notes": ["Aligned by the mean electrostatic potential, HSE06's valence-band top lies 0.41 eV below r²SCAN's, and its conduction-band bottom 0.13 eV above r²SCAN's, whose gap is 3.05 eV with the supercell's settings. Unless it is said below, a deep level stays put while those edges move, so its depth changes by that edge's shift.", "At the level (0/−1) the hole is localised on a single N (one with 2 Be and 2 Cd neighbours). Its energy is taken from the orbital that it empties, in the distorted cell with that orbital filled, since r²SCAN would spread it out, and moves with the valence-band top from r²SCAN to HSE06. In our tests holes that spread this far over their neighbours came out 0.2 to 0.3 eV too deep in a cell of the usual size.", "At a charge of −1, it has 2 Be at 1.64 Å and 2 Cd at 2.23 Å, where S had 2 Be at 2.12 Å and 2 Cd at 2.53 Å. At a charge of +1, it has 2 Be at 1.67 to 1.73 Å, 1 S at 1.82 Å and 1 Cd at 2.30 Å, where S had 2 Be at 2.12 Å and 2 Cd at 2.53 Å (of which 1 Cd is now 4.00 Å away), and lies 1.0 Å off the site, and one S atom has moved 0.8 Å towards the defect's site. At a charge of 0 the defect has the localised hole. 48% of its orbital is on one N, with 7% on one Cd nearby. The N's 2 bonds to Be, of 1.64 Å, lengthen by 0.04 Å, and its 2 bonds to Cd, of 2.23 Å, lengthen by 0.12 Å.", "These energies put the crystal 31 meV per atom above its competing phases of other formulas, so it is taken as level with them, which narrows the chemical potentials' range or fixes them.", "The following capture's numbers are only for information, and aren't settled, since the carrier is loosely trapped, and in GaN such a one's emission came out 0.8 eV too low. At a charge of 0 the defect can capture an electron from the conduction-band bottom, which frees 2.89 eV. The atoms then move, by 2.0 amu^½ Å in mass-weighted distance, and give 0.38 eV to phonons, so the emission peaks at 2.51 eV. Of that relaxation, 0.13 eV is the correction for the cell's size, mostly for the ions' polarisation beyond it. The motion and its forces are only those within the cell. By the forces that set off that motion, the phonons' mean energy is 53 meV, and so the Huang–Rhys factor is 7.2. That makes the band 0.34 eV wide at half its height in the cold, and 0.38 eV at 300 K. The two states' parabolas cross 4.1 eV up, which is the classical barrier to capture without light. Any error in HSE06's gap passes into these energies.", "The charge 0 is stable by only 0.08 eV, which is within this method's error, so it may not be stable at all. Only the nearest neighbours are listed, so longer bonds may be left out. HSE06 often makes so wide a gap too narrow, by a few tenths of an eV or, in the widest, by over 2 eV, so levels may lie further from one edge or both than is given, and one just inside the true gap may be missed. The edges' error also passes into the formation energies of charged states, and of those with a shallow or localised carrier."]}, "run_times": {"this_property": ["Our DFT code, r²SCAN single point (16 atoms, 36 k-points): 12 s on 4 vCPUs (AMD EPYC).", "Our DFT code, HSE06 single point (16 atoms, 3×3×3 k-mesh): 41 s on 16 vCPUs (AMD EPYC).", "Our DFT code, r²SCAN single point with band energies (16 atoms, 64 k-points, bands at 4 k-points): 17 s on 4 vCPUs (AMD EPYC).", "Our DFT code, r²SCAN DFPT Γ-point phonons, permittivity and Born charges with their ground state (16 atoms, 36 k-points, further k-points of its own for the field's response): 2.8 min on 4 vCPUs (Intel Xeon 6975P-C).", "pydefect, finite-size charge corrections, 17 runs: 2 to 3 s each on 4 vCPUs, summing to 43 s.", "Its runs, timed or not, include those on the perfect crystal, and any on an element, but not those behind its hull of competing phases."]}}